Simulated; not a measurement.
{"formula": "AgFeGe2O6", "space_group": "C2/c", "property": "Bader charges", "method": {"name": "r²SCAN+U (U = 2.5 eV on Fe), with Bader's analysis of the density", "program": "our DFT code", "known_error": "In our tests on over 100 crystals, our DFT code's and VASP's mean charges of an element differed by 0.01 e in the median, and by about 0.3 e at most, in perchlorates, where our DFT code's match a calculation with all the electrons."}, "notes": ["A Bader charge is not an oxidation state: in a salt it's usually smaller, and in an alloy it also counts how the atoms share the space.", "Our own script averages the atoms' charges, and gives any maximum of the density on a bond between two like atoms of a non-metal or metalloid to those atoms.", "The remaining notes are on the crystal's structure and ground state.", "In our tests on oxides, the gap in r²SCAN with a U missed measured ones by 0.5 eV on average, and was about as often too wide as too narrow.", "r²SCAN+U can choose the wrong magnetic order, or give one to a crystal that really has none."], "structure": {"cell": {"a": 10.088, "b": 9.043, "c": 5.552, "beta": 107.34}, "sites": [["Ag", "4e", 0, 0.2027, 0.25], ["Fe", "4e", 0, 0.5998, 0.25], ["Ge", "8f", 0.214, 0.0931, 0.7789], ["O", "8f", 0.1047, 0.426, 0.1277], ["O", "8f", 0.1412, -0.0003, 0.9874], ["O", "8f", 0.1482, 0.2703, 0.7232]], "relaxed_in": "r²SCAN+U (U = 2.5 eV on Fe)", "starting_structure": "a calculated one from the Open Quantum Materials Database"}, "values": {"mean_charges_e": {"Ag": 0.71, "Fe": 1.99, "Ge": 2.5, "O": -1.28}, "mean_basin_volumes_Å3": {"Ag": 18.0, "Fe": 7.7, "Ge": 7.5, "O": 13.4}}, "ground_state": {"method": "r²SCAN+U", "program": "our DFT code", "energy_above_hull_meV_per_atom": 28, "magnetic_order": "antiferromagnetic"}, "run_times": {"this_property": ["Our DFT code, r²SCAN+U single point with Bader charges (40 atoms, 84 k-points, spin-polarised): 86 s on 16 vCPUs (AMD EPYC)."]}}